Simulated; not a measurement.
{"formula": "Ca2AgSbO6", "space_group": "P2_1/m", "property": "electric field gradients and quadrupole couplings", "method": {"name": "r²SCAN", "program": "dft", "known_error": "In our tests on 74 crystals, 83 quadrupole couplings of various elements lay typically 10% from the measured ones, and within 25% four times in five, though small ones can be far off."}, "notes": ["The gradients are for atoms at rest. Vzz is the tensor's principal value of largest size. A coupling is the size of eQVzz/h, for the isotope's tabulated quadrupole moment Q (Stone, IAEA, INDC(NDS)-0833, 2021). A site's number counts its element's sites in the structure's order.", "Spin–orbit coupling is left out, which can move the gradients at and beside Sb. In our tests it moved some heavy elements' by next to nothing, and Bi's in Bi₂Se₃ by over half.", "The remaining notes are on the crystal's structure and ground state.", "In our tests on oxides and fluorides of Cu or Ag that is beyond divalent, the gap in r²SCAN was typically 45 to 65% narrower than HSE06's, which may itself be too wide."], "values": {"sites": {"Ag": {"Vzz_1e21_V_per_m2": -6.68, "asymmetry": 0.4}, "Ca1": {"Vzz_1e21_V_per_m2": 2.19, "asymmetry": 0.46, "isotope": "43Ca", "quadrupole_coupling_size_MHz": 2.16, "highest_NQR_line_MHz": 0.453}, "Ca2": {"Vzz_1e21_V_per_m2": 5.2, "asymmetry": 0.64, "isotope": "43Ca", "quadrupole_coupling_size_MHz": 5.13, "highest_NQR_line_MHz": 1.05}, "Sb": {"Vzz_1e21_V_per_m2": -16.3, "asymmetry": 0.27, "Vzz_axis": "towards a neighbouring O", "isotope": "121Sb", "quadrupole_coupling_size_MHz": 213, "highest_NQR_line_MHz": 63.1}, "O1": {"Vzz_1e21_V_per_m2": 9.19, "asymmetry": 0.51, "isotope": "17O", "quadrupole_coupling_size_MHz": 5.69, "highest_NQR_line_MHz": 1.63}, "O2": {"Vzz_1e21_V_per_m2": 15.0, "asymmetry": 0.54, "isotope": "17O", "quadrupole_coupling_size_MHz": 9.29, "highest_NQR_line_MHz": 2.65}, "O3": {"Vzz_1e21_V_per_m2": 12.9, "asymmetry": 0.62, "isotope": "17O", "quadrupole_coupling_size_MHz": 7.96, "highest_NQR_line_MHz": 2.24}, "O4": {"Vzz_1e21_V_per_m2": 9.95, "asymmetry": 0.26, "isotope": "17O", "quadrupole_coupling_size_MHz": 6.16, "highest_NQR_line_MHz": 1.82}}}, "structure": {"cell": {"a": 5.706, "b": 7.594, "c": 6.05, "beta": 102.91}, "sites": [["Ag", "2a", 0, 0, 0], ["Ca", "2e", 0.0303, 0.25, 0.5776], ["Ca", "2e", 0.5439, 0.25, 0.0445], ["Sb", "2d", 0.5, 0, 0.5], ["O", "2e", 0.5933, 0.25, 0.4437], ["O", "2e", 0.9034, 0.25, 0.9299], ["O", "4f", 0.157, 0.0415, 0.3294], ["O", "4f", 0.3776, 0.0536, 0.7668]], "relaxed_in": "r²SCAN", "starting_structure": "a calculated one from the Materials Project"}, "ground_state": {"method": "r²SCAN", "program": "dft", "energy_above_hull_meV_per_atom": 51, "magnetic_order": "none"}, "notes_on_the_results": {"notes": ["By Löwdin's projections, Sb's p orbital along the axis of Vzz holds 0.60 electrons, and the two across it 0.60 each on average. These counts move charge from anions to cations, so they compare only between sites with like neighbours, and to about 0.03 electron. In our tests an imbalance of under 0.2 electron followed the gradient poorly."]}, "run_times": {"this_property": ["r²SCAN single point with electric field gradients (20 atoms, 150 k-points): 10 s on 16 vCPUs (AMD EPYC).", "r²SCAN single point (20 atoms, 150 k-points): 13 s on 16 vCPUs (AMD EPYC).", "Together these used 6.1 vCPU-minutes."]}}